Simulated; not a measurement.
{"formula": "AgCuAl2Se4", "space_group": "I-42m", "property": "point defect", "of": {"defect": "Cu vacancy"}, "method": {"name": "DD-RSH-CAM supercell at one k-point, with the atoms held where r²SCAN left them after a search in PBEsol, and corrected for its size", "program": "VASP 6.6.1, with our DFT code for the band gap and the permittivities, and pydefect 0.10.1 for the correction", "known_error": "This sort of defect wasn't checked systematically, but donors' levels deeper than 0.1 eV were 0.4 eV from measured ones on average, and anion vacancies' 0.2 eV."}, "notes": ["Charges from +1 to −1 were calculated, in a supercell of 48 atoms whose images lie 10.6 Å apart. There, at one mean-value k-point, away from Γ, VASP relaxed six defect structures with PBEsol, and then, with r²SCAN, the best at each charge that the defect held. A relaxation stops, often at its first step in the second functional, once it is predicted to gain under 4 meV more in the first or 8 meV in the second, and that gain is counted. One that runs out of steps may have up to 50 meV left. The size correction (after Kumagai and Oba) uses a static permittivity of 8.3 to 8.9 by axis.", "A shallow level's depth isn't the hybrid's own, since the model takes its mass and permittivity from the study in r²SCAN.", "The remaining notes are on the crystal's structure and ground state.", "r²SCAN puts Cu's and Ag's filled d levels too high, so such a compound's gap is typically 0.6 to 1.1 eV too narrow, and can close."], "caution": "Some of these results are doubtful; see the notes after them.", "structure": {"cell": {"a": 5.595, "c": 11.775}, "sites": [["Ag", "2a", 0, 0, 0], ["Cu", "2b", 0, 0, 0.5], ["Al", "4d", 0, 0.5, 0.25], ["Se", "8i", 0.2346, 0.2346, 0.368]], "relaxed_in": "r²SCAN", "starting_structure": "a calculated one from the Alexandria database"}, "values": {"host_band_gap_eV": 2.35, "stable_charges": [0, -1], "transition_levels": [{"charges": "0/-1", "above_valence_band_eV": 0.14, "below_conduction_band_eV": 2.21, "kind": "shallow acceptor"}]}, "ground_state": {"method": "r²SCAN", "program": "our DFT code", "energy_above_hull_meV_per_atom": 34, "magnetic_order": "none"}, "notes_on_the_results": {"notes": ["VASP then ran DD-RSH-CAM on two of the defect's structures and on the perfect cell, with the atoms held. Those are the states that were stable in r²SCAN or might become so, and the hybrid hasn't tested any other charge. The valence-band top is the perfect cell's highest level, moved by r²SCAN's step from its k-point to the true top, and the gap of 2.4 eV is DD-RSH-CAM's by our DFT code. DD-RSH-CAM's share of exact exchange falls from 100% at short range to 15% at long range, which is the inverse of the crystal's electronic permittivity, and is half way between at 0.4 Å. In our tests DD-RSH-CAM gives Cu₂O its measured gap, but makes those of CuCl, CuBr and CuI 0.5 to 0.8 eV too wide.", "As the Fermi level rises through the gap, the defect's charge goes from 0 to −1. (0/−1) is shallow: no deeper state of its hole was found, and a hydrogen-like model with a calculated band mass of 0.78 free-electron masses binds it by roughly 0.14 eV. No positive state was found to be stable in the gap.", "Counting from the valence-band top, the study from r²SCAN's energies, in HSE06's gap of 1.7 eV, has (0/−1) shallow, about 0.14 eV from the valence-band top by a hydrogen-like model.", "At a charge of −1, its 4 nearest Se (at first 2.42 Å away) move about 0.1 Å inwards.", "In DD-RSH-CAM some of the charge is in a band at a charge of 0, so that state is left out.", "These further numbers aren't settled. A state at a charge of 0 isn't counted, since some of the charge is in a band. If it is counted, then by DD-RSH-CAM's own states, at 0 and −1, (0/−1) lies 0.36 eV above the valence-band top. The energy of so spread a hole depends on the cell. At its one k-point, the perfect crystal's highest filled level lies 0.08 eV below the valence-band top, and the hole gains up to 0.27 eV by exchange with itself."]}, "run_times": {"this_property": ["Our DFT code, r²SCAN DFPT permittivity and Born charges with their ground state (8 atoms, 147 k-points, 8×8×8 k-mesh for the density and further k-points of its own for the field's response): 34 s on 16 vCPUs (AMD EPYC).", "Our DFT code, RPA@r²SCAN dielectric matrix at one q-point with its ground state (8 atoms, 4 k-points, 769 empty bands, 150 eV screening cutoff): 13 s on 16 vCPUs (Intel Xeon).", "Our DFT code, DD-RSH-CAM single point (8 atoms, 75 k-points): 36 s on 16 vCPUs (Intel Xeon).", "Our DFT code, r²SCAN single point (8 atoms, 75 k-points): 11 s on 4 vCPUs (Intel Xeon Platinum 8488C).", "Our DFT code, HSE06 single point (8 atoms, 75 k-points): 35 s on 16 vCPUs (Intel Xeon).", "Our DFT code, r²SCAN single point with band energies (8 atoms, 147 k-points, bands at 4 k-points): 12 s on 4 vCPUs (Intel Xeon).", "Our DFT code, r²SCAN DFPT Γ-point phonons, permittivity and Born charges with their ground state (8 atoms, 147 k-points, 8×8×8 k-mesh for the density and further k-points of its own for the field's response): 3.2 min on 4 vCPUs (Intel Xeon 6975P-C).", "pydefect, finite-size charge corrections, 6 runs: 2 to 3 s each on 4 vCPUs (Intel Xeon), summing to 16 s.", "Its runs, timed or not, include those on the perfect crystal, and the semilocal search for the defect's structures."]}}